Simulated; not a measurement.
{"material": "amorphous SiO₂/largely crystalline HfO₂ with an oxide layer of 75% La and 25% Ga", "family": "dipole layers between amorphous silica and largely crystalline hafnia", "design": {"dopant": "La", "codopant": "Ga", "share": 25}, "added_cations_1e14_per_cm2": {"Ga": 1.81, "La": 5.44}, "method": "Learned potentials made this structure. NEP89 quenched the two films, and PET-MAD relaxed them, and then, with every mass set to 25 u, melted the middle of the stack at 5000 K, held it at 3200 K for 4.5 ps, cooled it to 1400 K in 9 ps and then to 100 K, and relaxed it. r²SCAN at 500 eV (PAW, Γ point, dipole correction) then relaxed it for up to 12 steps, towards 0.12 eV/Å. Atoms tagged 0 stayed where the potentials put them, and those tagged 2 moved as one body. The undoped stacks' and crystalline oxides' values were calculated beforehand in the DFT code, with the same PAW files. A threshold shift is the vacuum step of a blank, which is the same stack with a layer of HfO₂, less this stack's.", "check_against_measurements": "This method missed its check: for six elements, differences between mean shifts were 0.32 V off, where 0.25 was allowed and predicting no change gives 0.44. That supports a large change's direction, and not its size. The other quantities are unchecked. No measured shift was compared for Ga.", "limits": "There is no silicon channel, gate metal or fixed charge, and the layer was put at the interface by hand. The potentials have no explicit long-range electrostatics. PET-MAD's energies favour large dipoles more than r²SCAN's do, so it probably exaggerates differences between layers. The slab's free faces can set its gap. The melt's height is fixed by an assumed volume for each oxide, which the added thickness mostly repeats.", "note": "This is one small glass. Its step scatters from glass to glass by 0.6 to 1.2 V, depending on the layer, so only the mean of many is a prediction. A state's shares are as the DFT code divides it among the atoms, and another division would give other shares.", "zero_of_the_shifts": "The blank only adds HfO₂ to HfO₂, which should shift nothing, yet its vacuum step lies 0.26 ± 0.05 V from that of the stack with no layer, for an unknown cause. So the zero of these shifts is unsure by about that much, and those from the blank were mostly more negative than the measured ones.", "threshold_shift_of_all_cells_V": {"mean": -0.557, "standard_error": 0.062, "cells": 128, "mean_from_the_stack_with_no_layer": -0.292}, "r2SCAN": {"vacuum_step_hafnia_less_silica_eV": -0.706, "slab_gap_eV": 4.209, "highest_filled_state_shares": {"O": 0.93, "Si": 0.0, "Hf": 0.02, "Ga": 0.0, "La": 0.04}, "lowest_empty_state_shares": {"O": 0.39, "Si": 0.0, "Hf": 0.61, "Ga": 0.0, "La": 0.0}, "threshold_shift_V": -1.135, "largest_force_left_eV_per_angstrom": 0.083, "dopants": {"Ga": {"effective_coordination_number": 4.61, "oxygen_bond_angstrom": 1.934, "share_of_its_oxygens_on_Si": 0.0, "share_of_its_oxygens_on_Hf": 1.0}, "La": {"effective_coordination_number": 4.56, "oxygen_bond_angstrom": 2.361, "share_of_its_oxygens_on_Si": 0.58, "share_of_its_oxygens_on_Hf": 0.5}}, "Si_O_Si_bridges": 41, "oxygens_on_one_Si": 14, "O_O_bonds": 0}, "structure_from_the_learned_potentials": {"cell_angstrom": [10.5, 10.5, 30.0], "elements": "O Si O Si O O Si Si O Si O Si O O O O Si O O O O Si Si O O O Si O O O O O Si O O O O Si O O O O Si O O Si Si Si O O O Si O O Si O O O O O O Si Si O O O O O Si Si Si Si O Hf O O Hf O O O Hf Hf O O O Hf O Hf O Hf O O Hf O O O O Hf O O O O O Hf Hf O O Hf Hf O O Hf Hf O Hf O O Hf O O O O O O O O Hf O Hf O Hf O O O O O O Hf O O O Hf Hf Hf O Ga O La O O O O O La La O O Ga O O La La O La", "tags": "00111000011111000101011110011001010101110110101111110011011000000000001111222222211212111121222212111111212122222222212111122221112212121111211111111111111111111111", "positions_angstrom": [[10.264, 2.8, 5.755], [2.263, 7.018, 7.299], [2.814, 6.551, 14.175], [6.027, 1.295, 11.983], [9.161, 8.589, 15.72], [3.798, 2.827, 8.544], [10.419, 5.594, 7.795], [8.931, 3.667, 6.264], [3.517, 6.931, 6.296], [10.234, 8.067, 16.817], [3.785, 0.664, 10.082], [4.036, 2.292, 10.062], [8.173, 4.2, 11.796], [4.332, 8.576, 10.288], [2.628, 7.058, 8.88], [5.298, 7.05, 8.12], [6.586, 6.3, 8.712], [0.565, 0.442, 14.144], [7.691, 7.498, 8.777], [8.899, 6.527, 10.859], [1.378, 5.684, 7.116], [0.678, 1.284, 12.786], [6.158, 9.166, 16.278], [9.084, 2.379, 10.175], [0.596, 0.402, 11.385], [4.754, 1.205, 6.603], [3.985, 2.627, 6.94], [6.013, 10.322, 11.238], [10.042, 2.438, 12.618], [5.816, 10.239, 8.574], [1.142, 0.468, 6.385], [0.44, 6.758, 16.286], [9.658, 3.0, 8.825], [4.21, 3.916, 13.285], [2.437, 2.69, 6.392], [1.744, 4.63, 12.682], [10.167, 6.987, 8.571], [7.626, 5.651, 11.371], [5.494, 2.362, 10.822], [5.224, 1.226, 13.371], [7.506, 3.908, 5.478], [1.732, 8.66, 10.838], [4.988, 10.045, 10.016], [3.308, 9.922, 7.695], [2.156, 2.032, 12.999], [5.055, 7.336, 6.533], [0.601, 9.678, 10.32], [9.092, 7.554, 9.622], [6.475, 5.664, 10.207], [7.568, 1.715, 12.284], [9.62, 8.961, 10.229], [1.949, 6.245, 12.832], [1.452, 8.335, 6.791], [1.031, 9.946, 8.792], [2.931, 7.722, 10.333], [3.023, 3.182, 10.922], [5.306, 8.948, 6.309], [3.06, 6.669, 11.585], [7.108, 6.4, 12.673], [5.923, 6.235, 5.667], [10.247, 4.506, 8.977], [1.723, 9.815, 7.37], [6.281, 4.722, 6.239], [6.855, 5.044, 7.728], [4.933, 3.802, 6.311], [8.547, 2.899, 7.646], [9.44, 5.187, 6.574], [0.447, 2.175, 8.24], [0.943, 2.064, 6.67], [4.836, 10.209, 7.268], [2.88, 3.476, 12.524], [8.727, 2.69, 11.726], [5.667, 5.536, 15.13], [3.913, 8.924, 18.333], [0.597, 6.451, 24.459], [0.592, 8.893, 24.521], [9.347, 2.505, 24.098], [2.343, 6.5, 22.5], [4.093, 6.45, 24.458], [2.344, 1.253, 22.516], [2.343, 7.746, 24.09], [9.043, 3.95, 16.535], [7.2, 4.49, 17.185], [9.344, 9.225, 22.707], [4.057, 5.385, 20.781], [5.846, 2.505, 24.098], [2.101, 5.224, 18.827], [5.896, 1.233, 20.391], [7.598, 7.832, 20.139], [2.243, 6.567, 20.323], [5.841, 6.504, 22.5], [2.458, 10.425, 18.865], [0.596, 5.088, 22.982], [2.344, 3.971, 22.701], [7.595, 8.893, 24.522], [0.595, 3.65, 24.517], [7.625, 0.028, 20.705], [9.344, 7.749, 24.091], [7.654, 2.564, 20.782], [5.68, 2.912, 19.281], [9.362, 10.484, 18.756], [4.364, 7.96, 20.065], [0.578, 5.337, 20.854], [7.587, 9.405, 18.83], [4.094, 10.34, 22.998], [9.366, 5.091, 18.904], [9.347, 6.501, 22.504], [9.378, 6.58, 20.298], [7.596, 10.341, 23.001], [5.846, 3.976, 22.703], [7.596, 1.208, 24.475], [2.345, 2.503, 24.099], [0.594, 10.34, 22.999], [9.348, 3.971, 22.699], [7.598, 5.087, 22.98], [0.598, 1.206, 24.475], [4.092, 8.891, 24.519], [9.278, 1.486, 20.223], [4.096, 1.205, 24.474], [0.504, 3.751, 17.126], [4.106, 0.433, 20.961], [8.341, 2.398, 15.548], [4.31, 4.525, 17.322], [5.846, 9.229, 22.711], [7.598, 3.65, 24.513], [5.845, 1.257, 22.516], [5.844, 7.747, 24.09], [0.47, 7.842, 20.596], [5.648, 6.037, 17.044], [2.159, 7.928, 18.803], [4.094, 5.087, 22.982], [2.343, 9.226, 22.708], [7.65, 5.362, 20.893], [9.345, 1.252, 22.518], [9.563, 7.921, 18.363], [7.593, 6.453, 24.453], [4.637, 9.778, 16.519], [2.312, 1.309, 20.387], [0.514, 2.546, 20.016], [6.435, 8.027, 17.525], [4.094, 3.648, 24.515], [7.467, 3.968, 19.283], [0.675, 9.311, 19.174], [5.874, 6.795, 20.523], [3.985, 7.216, 17.112], [4.204, 4.165, 19.16], [3.894, 2.154, 15.693], [2.281, 5.418, 16.391], [6.201, 8.485, 14.828], [5.94, 5.548, 19.033], [7.307, 10.216, 16.787], [3.122, 2.849, 19.701], [0.68, 9.4, 17.046], [5.766, 3.171, 15.044], [9.454, 0.505, 16.071], [0.562, 6.989, 12.798], [8.723, 2.562, 18.474], [0.576, 4.104, 19.014], [9.05, 5.109, 14.996], [5.729, 10.202, 19.018], [5.033, 6.909, 13.51], [9.158, 6.988, 13.984], [0.541, 0.104, 20.812], [3.316, 0.468, 14.786]]}, "structure_after_r2SCAN": {"cell_angstrom": [10.5, 10.5, 30.0], "elements": "O Si O Si O O Si Si O Si O Si O O O O Si O O O O Si Si O O O Si O O O O O Si O O O O Si O O O O Si O O Si Si Si O O O Si O O Si O O O O O O Si Si O O O O O Si Si Si Si O Hf O O Hf O O O Hf Hf O O O Hf O Hf O Hf O O Hf O O O O Hf O O O O O Hf Hf O O Hf Hf O O Hf Hf O Hf O O Hf O O O O O O O O Hf O Hf O Hf O O O O O O Hf O O O Hf Hf Hf O Ga O La O O O O O La La O O Ga O O La La O La", "tags": "00111000011111000101011110011001010101110110101111110011011000000000001111222222211212111121222212111111212122222222212111122221112212121111211111111111111111111111", "positions_angstrom": [[10.264, 2.8, 5.755], [2.263, 7.018, 7.299], [2.708, 6.553, 14.079], [5.991, 1.301, 11.994], [8.908, 8.649, 15.573], [3.798, 2.827, 8.544], [10.419, 5.594, 7.795], [8.931, 3.667, 6.264], [3.517, 6.931, 6.296], [10.008, 8.148, 16.656], [3.774, 0.664, 10.077], [4.024, 2.295, 10.062], [8.058, 4.178, 11.768], [4.346, 8.573, 10.279], [2.628, 7.058, 8.88], [5.298, 7.05, 8.12], [6.586, 6.3, 8.712], [0.479, 0.457, 14.081], [7.691, 7.498, 8.777], [8.876, 6.474, 10.83], [1.378, 5.684, 7.116], [0.591, 1.313, 12.733], [5.911, 9.259, 16.118], [9.055, 2.388, 10.162], [0.521, 0.43, 11.341], [4.754, 1.205, 6.603], [3.985, 2.627, 6.94], [5.983, 10.326, 11.251], [9.978, 2.484, 12.599], [5.816, 10.239, 8.574], [1.142, 0.468, 6.385], [0.248, 6.876, 16.069], [9.658, 3.0, 8.825], [4.064, 3.944, 13.274], [2.437, 2.69, 6.392], [1.623, 4.652, 12.567], [10.167, 6.987, 8.571], [7.574, 5.645, 11.353], [5.476, 2.369, 10.822], [5.162, 1.271, 13.358], [7.506, 3.908, 5.478], [1.784, 8.734, 10.841], [4.986, 10.054, 10.016], [3.308, 9.922, 7.695], [2.06, 2.061, 12.917], [5.055, 7.336, 6.533], [0.592, 9.683, 10.316], [9.09, 7.533, 9.626], [6.424, 5.668, 10.195], [7.55, 1.664, 12.256], [9.628, 8.933, 10.238], [1.874, 6.259, 12.722], [1.452, 8.335, 6.791], [1.031, 9.946, 8.792], [2.932, 7.748, 10.31], [2.99, 3.201, 10.873], [5.306, 8.948, 6.309], [3.03, 6.654, 11.517], [7.068, 6.443, 12.625], [5.923, 6.235, 5.667], [10.247, 4.506, 8.977], [1.723, 9.815, 7.37], [6.281, 4.722, 6.239], [6.855, 5.044, 7.728], [4.933, 3.802, 6.311], [8.547, 2.899, 7.646], [9.44, 5.187, 6.574], [0.447, 2.175, 8.24], [0.943, 2.064, 6.67], [4.836, 10.209, 7.268], [2.774, 3.504, 12.46], [8.659, 2.69, 11.706], [5.556, 5.63, 15.002], [3.643, 9.005, 18.221], [0.352, 6.543, 24.277], [0.347, 8.985, 24.339], [9.102, 2.597, 23.916], [2.098, 6.592, 22.318], [3.848, 6.542, 24.276], [2.099, 1.345, 22.334], [2.098, 7.838, 23.908], [8.869, 4.04, 16.416], [7.008, 4.575, 17.032], [9.098, 9.317, 22.526], [3.835, 5.435, 20.62], [5.601, 2.597, 23.916], [1.95, 5.281, 18.683], [5.641, 1.299, 20.21], [7.341, 7.892, 19.934], [2.04, 6.656, 20.154], [5.596, 6.596, 22.318], [2.194, 10.486, 18.721], [0.351, 5.18, 22.8], [2.099, 4.063, 22.519], [7.35, 8.985, 24.341], [0.349, 3.742, 24.335], [7.379, 0.109, 20.523], [9.099, 7.841, 23.909], [7.404, 2.639, 20.619], [5.442, 2.964, 19.075], [9.118, 10.541, 18.589], [4.074, 7.997, 19.939], [0.35, 5.406, 20.657], [7.347, 9.477, 18.659], [3.849, 10.432, 22.817], [9.141, 5.15, 18.731], [9.102, 6.593, 22.322], [9.135, 6.655, 20.109], [7.35, 10.433, 22.819], [5.601, 4.068, 22.521], [7.35, 1.3, 24.294], [2.1, 2.595, 23.917], [0.349, 10.432, 22.817], [9.103, 4.063, 22.517], [7.352, 5.179, 22.798], [0.352, 1.298, 24.293], [3.847, 8.983, 24.337], [9.034, 1.562, 20.052], [3.85, 1.297, 24.292], [0.325, 3.84, 17.02], [3.858, 0.508, 20.78], [8.168, 2.482, 15.442], [4.134, 4.549, 17.089], [5.6, 9.321, 22.529], [7.353, 3.742, 24.331], [5.6, 1.349, 22.334], [5.598, 7.839, 23.908], [0.219, 7.911, 20.44], [5.455, 6.132, 16.893], [1.894, 7.988, 18.631], [3.849, 5.179, 22.8], [2.098, 9.318, 22.526], [7.405, 5.444, 20.712], [9.1, 1.344, 22.336], [9.344, 7.958, 18.19], [7.347, 6.545, 24.272], [4.387, 9.819, 16.435], [2.059, 1.391, 20.211], [0.275, 2.625, 19.886], [6.276, 8.088, 17.293], [3.848, 3.74, 24.333], [7.225, 4.029, 19.125], [0.422, 9.375, 19.026], [5.624, 6.855, 20.348], [3.783, 7.258, 17.032], [3.954, 4.23, 18.946], [3.61, 2.149, 15.62], [2.07, 5.458, 16.245], [5.875, 8.682, 14.627], [5.682, 5.593, 18.868], [7.037, 10.332, 16.626], [2.891, 2.902, 19.496], [0.437, 9.478, 16.901], [5.509, 3.208, 15.113], [9.224, 0.576, 15.928], [0.529, 7.065, 12.632], [8.499, 2.621, 18.324], [0.384, 4.194, 18.905], [8.998, 5.115, 14.833], [5.474, 10.221, 18.878], [4.938, 6.957, 13.363], [9.14, 7.022, 13.868], [0.289, 0.185, 20.643], [3.143, 0.455, 14.643]]}, "run_times": ["melt and quench of 2 cells with the learned potential PET-MAD, 64 runs (164 atoms): 2,234 to 7,259 s each on 4 vCPUs (AMD EPYC, Intel Xeon).", "r²SCAN relaxation, 128 runs (164 atoms): 120 to 1,363 s each on 16 vCPUs (AMD EPYC, Intel Xeon).", "HSE06 single point, 4 runs (164 atoms): 431 to 812 s each on 16 vCPUs (AMD EPYC, Intel Xeon)."]}